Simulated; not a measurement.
{"formula": "Ga2S3", "space_group": "Cc", "property": "relaxed structure and ground state", "method": {"name": "r²SCAN", "program": "dft", "in_general": "The crystal is relaxed with density functional theory in a plane-wave PAW code, using r²SCAN, a meta-GGA functional, with spin. DFT starts from a learned potential's guess (PET-MAD or PET-OMat) where that lies near the starting structure, and from the starting structure too where the guess goes far. A few collinear magnetic orders are tried wherever a moment survives, and the relaxation keeps the starting symmetry unless such an order lowers it. All this is at 0 K, for perfectly ordered crystals, without zero-point energy, spin–orbit coupling, a Hubbard U or long-range dispersion forces."}, "structure": {"cell": {"a": 11.254, "b": 6.459, "c": 7.059, "beta": 121.07}, "sites": [["Ga", "4a", 0, 0.0663, 0], ["Ga", "4a", 0.159, 0.4024, 0.4902], ["S", "4a", 0.0304, 0.4128, 0.1076], ["S", "4a", 0.202, 0.0894, 0.6343], ["S", "4a", 0.3631, 0.4129, 0.117]], "relaxed_in": "r²SCAN", "starting_structure": "a measured one from the Crystallography Open Database", "before_relaxation": {"space_group": "Cc", "cell": {"a": 11.107, "b": 6.395, "c": 7.021, "beta": 121.17}, "sites": [["Ga", "4a", 0, 0.0679, 0], ["Ga", "4a", 0.1581, 0.4023, 0.4905], ["S", "4a", 0.0262, 0.416, 0.1072], ["S", "4a", 0.2053, 0.0861, 0.6318], ["S", "4a", 0.3625, 0.4075, 0.1157]]}}, "values": {"volume_Å3_per_atom": 21.97, "density_g_per_cm3": 3.56, "formation_energy_eV_per_atom": -0.813, "cohesive_energy_eV_per_atom": 3.72, "band_gap_eV": 2.33, "least_direct_gap_eV": 2.33, "magnetic_order": "none"}, "measured": ["Measured at 294 K: a = 11.107 Å, b = 6.395 Å, c = 7.021 Å and β = 121.17° (Zeitschrift für Kristallographie - New Crystal Structures 216, 327, 2001; COD 8101056). The relaxed volume is 3.0% larger. In the measured cell, the relaxed fractional coordinates put every atom within 0.06 Å of its measured place."], "notes_on_the_results": {"notes": ["Relaxed Ga₂S₃: space group Cc, 10 atoms in the primitive cell, 21.97 Å³ per atom, 3.56 g/cm³", "Neighbours: Ga1 has 4 S at 2.20 to 2.33 Å [GaS₄ tetrahedron, angles 103 to 116°]. Ga2 has 4 S at 2.20 to 2.33 Å [GaS₄ tetrahedron, angles 106 to 115°]. S1 has 3 Ga (1 at 2.31 and 2 at 2.33 Å). S2 has 2 Ga at 2.20 Å (107° apart). S3 has 3 Ga (1 at 2.31 and 2 at 2.32 Å). The shortest Ga–Ga distance is 3.54 Å.", "Formation energy: −0.813 eV per atom, from α-Ga (space group Cmce) and orthorhombic S₈ (space group Fddd).", "Magnetism: no moments survive from a start with parallel spins.", "Band gap (r²SCAN): 2.33 eV, direct, at Γ."]}, "run_times": {"this_calculation": ["r²SCAN single point, 2 runs (10 atoms): 12 s (48 k-points, spin-polarised) and 15 s (180 k-points) on 4 vCPUs (AMD EPYC).", "r²SCAN relaxation (10 atoms, 48 k-points, 5 steps): 12 s on 4 vCPUs (AMD EPYC).", "r²SCAN single point with band energies (10 atoms, 48 k-points, bands at 108 k-points): 8 s on 16 vCPUs (AMD EPYC).", "r²SCAN single point with band energies (10 atoms, 48 k-points, bands at 14 k-points): 11 s on 4 vCPUs (AMD EPYC).", "Together these used 5.5 vCPU-minutes."]}}